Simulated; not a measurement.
{"formula": "Cs3DyF6", "space_group": "C2/m", "property": "effective masses", "method": {"name": "r²SCAN without spin–orbit coupling or phonons, as the bare bands' conductivity masses, averaged over each edge's carriers at 300 K", "program": "Our DFT code and BoltzTraP2 26.3.1"}, "notes": ["A carrier's mass is the harmonic mean over directions.", "The distance to the next band is the least at one k-point, among the states within 0.1 eV of the edge.", "Real 4f levels, which are left out, can lie within the gap, and then take the place of a band edge.", "Coordinates of k are in the reciprocal axes of the conventional cell.", "The remaining notes are on the crystal's structure and ground state.", "Dy is calculated as trivalent, with its 4f electrons held in the core, so their moment and levels are left out. Its PAW file is pslibrary's, regenerated with an added f projector that was set by agreement with VASP.", "The gap in r²SCAN is usually too narrow, but the 4f levels that are left out, above all Pr's and Tb's, can really lie inside a wide gap, and make the real one narrower still."], "caution": "Some of these results are doubtful; see the notes after them.", "values": {"electron_mass_mₑ": 0.5, "electron_masses_by_direction_mₑ": {"at 5° from the normal to the bc plane": 0.46, "along b": 0.49, "at 5° from c": 0.57}, "electron_density_of_states_mass_mₑ": 0.5, "effective_density_of_conduction_states_at_300_K_per_cm3": 8.8e+18, "conduction_bottom_at": "Γ", "distance_to_the_next_conduction_band_eV": 1.41, "hole_mass_mₑ": 7.8, "hole_masses_by_direction_mₑ": {"at 16° from the normal to the bc plane": 4.1, "at 16° from c": 14, "along b": 15}, "hole_density_of_states_mass_mₑ": 9.4, "effective_density_of_valence_states_at_300_K_per_cm3": 7.2e+20, "valence_top_at": "zone-boundary point k = (0, 0, 0.5)", "distance_to_the_next_valence_band_eV": 0.0}, "structure": {"cell": {"a": 11.792, "b": 6.837, "c": 7.087, "beta": 123.67}, "sites": [["Cs", "2a", 0, 0, 0], ["Cs", "4i", 0.2442, 0, 0.7321], ["Dy", "2d", 0, 0.5, 0.5], ["F", "4i", 0.2948, 0, 0.1935], ["F", "8j", 0.0614, 0.2766, 0.3551]], "relaxed_in": "r²SCAN", "starting_structure": "a calculated one from the Alexandria database"}, "ground_state": {"method": "r²SCAN", "program": "our DFT code", "energy_above_hull_meV_per_atom": 0, "magnetic_order_without_4f_moments": "none"}, "notes_on_the_results": {"on_the_method": {"known_error": "We have no test on bands as narrow as its holes', whose masses depend strongly on the functional, and whose real carriers often hop as small polarons."}}, "run_times": {"this_property": ["Our DFT code, r²SCAN single point with band energies, 2 runs (10 atoms, 48 k-points): 16 s (bands at 68 k-points) and 17 s (bands at 24 k-points) on 4 vCPUs (Intel Xeon).", "Our DFT code, r²SCAN single point with band energies, 4 runs (10 atoms, 48 k-points): from 9 s (bands at 320 k-points) to 17 s (bands at 265 k-points) on 16 vCPUs (Intel Xeon), summing to 51 s.", "BoltzTraP2, band interpolation and Boltzmann transport (10 atoms, 11 bands, 620 irreducible k-points): 34 s on 4 vCPUs (AMD EPYC).", "Together these used 18 vCPU-minutes."]}}